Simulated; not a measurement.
{"series": "Core levels after a step on hydroxylated α-Al₂O₃(0001), with 15.3 bridging OH per nm²: first MCl₅ binds at O–H and loses Cl as HCl; and in this step H₂O replaces the grafted group's Cl with OH, releasing HCl", "what_changes": "the central atom M", "about": "These values are gathered from the members' own records, and the series may have further members that aren't given here. A pair of members is compared in the methods that have both. The methods disagree on it if two put it in opposite orders, each by more than any stated margin, and it's otherwise too close to tell if one is within that margin. Signs are counted likewise. A percentage is null where the mean size is within the margin. Agreement between methods doesn't show that they're right.", "quantities": [{"quantity": "Cl 2p3/2 binding energy from the clean face's vacuum level, in eV", "methods_and_checks": ["Plane-wave PAW DFT in VASP 6.6.1, as the difference of total energies with and without a core hole, corrected on a surface for the hole's periodic images. Each functional takes the same structure, which r²SCAN+rVV10 in our DFT code relaxed, mostly from a learned potential's proposal. Each element's binding energies are tied to one measured line, so the functionals' agreement on their size shows little, and it's their changes between members that test them. The runs have a frozen core, and on our test molecules r²SCAN's 2p shifts of Al, Si, P and S were on average 6 to 7% larger than all-electron PySCF's, by up to 0.6 eV, and some metals' were off by as large a share or more. A small shift whose initial- and final-state parts nearly cancel can be off by a larger one. A member with unlike atoms of an element gives the sort that its note names. Unless the quantity names an element, that atom can be of another element from one member to the next, as the one that binds comes first. Outside metals each face has its own zero, its vacuum level, so a change of binding energy between faces includes that of their potentials, and spectra wouldn't show it as it stands. Members can differ in their site and coverage, and their own records have the known errors."], "members": [{"member": "Mo", "note": "2p3/2 of Cl in Cl3HMoO, bonded to Mo; its sort is unchecked against measurements", "r²SCAN": 202.78, "HSE06": 202.8, "PBEsol": 202.81}, {"member": "W", "note": "2p3/2 of Cl in Cl3HOW, bonded to W; its sort is unchecked against measurements", "r²SCAN": 202.14, "HSE06": 202.17, "PBEsol": 202.2}], "agreement": {"margin": 0.1, "all methods": {"on_each_member's_sign": {"agree": 2, "disagree": 0}, "on_each_pair's_order": {"agree": 1, "disagree": 0}}, "HSE06 against r²SCAN": {"on_each_member's_sign": {"agree": 2, "disagree": 0}, "on_each_pair's_order": {"agree": 1, "disagree": 0}, "mean_difference": 0.025, "mean_absolute_difference_as_percent_of_the_mean_size": 0.0, "mean_absolute_difference_in_changes_between_members_as_percent_of_their_mean_size": 1.6}, "PBEsol against r²SCAN": {"on_each_member's_sign": {"agree": 2, "disagree": 0}, "on_each_pair's_order": {"agree": 1, "disagree": 0}, "mean_difference": 0.045, "mean_absolute_difference_as_percent_of_the_mean_size": 0.0, "mean_absolute_difference_in_changes_between_members_as_percent_of_their_mean_size": 4.7}}}, {"quantity": "O 1s binding energy from the clean face's vacuum level, in eV", "methods_and_checks": ["Plane-wave PAW DFT in VASP 6.6.1, as the difference of total energies with and without a core hole, corrected on a surface for the hole's periodic images. Each functional takes the same structure, which r²SCAN+rVV10 in our DFT code relaxed, mostly from a learned potential's proposal. Each element's binding energies are tied to one measured line, so the functionals' agreement on their size shows little, and it's their changes between members that test them. The runs have a frozen core, and on our test molecules r²SCAN's 2p shifts of Al, Si, P and S were on average 6 to 7% larger than all-electron PySCF's, by up to 0.6 eV, and some metals' were off by as large a share or more. A small shift whose initial- and final-state parts nearly cancel can be off by a larger one. A member with unlike atoms of an element gives the sort that its note names. Unless the quantity names an element, that atom can be of another element from one member to the next, as the one that binds comes first. Outside metals each face has its own zero, its vacuum level, so a change of binding energy between faces includes that of their potentials, and spectra wouldn't show it as it stands. Members can differ in their site and coverage, and their own records have the known errors."], "members": [{"member": "Mo", "note": "1s of O in Cl3HMoO, bonded to H and Mo; its sort is unchecked against measurements", "r²SCAN": 535.69, "HSE06": 535.68, "PBEsol": 535.72}, {"member": "W", "note": "1s of O in Cl3HOW, bonded to H and W; its sort is unchecked against measurements", "r²SCAN": 535.52, "HSE06": 535.52, "PBEsol": 535.56}], "agreement": {"margin": 0.1, "all methods": {"on_each_member's_sign": {"agree": 2, "disagree": 0}, "on_each_pair's_order": {"agree": 1, "disagree": 0}}, "HSE06 against r²SCAN": {"on_each_member's_sign": {"agree": 2, "disagree": 0}, "on_each_pair's_order": {"agree": 1, "disagree": 0}, "mean_difference": -0.005, "mean_absolute_difference_as_percent_of_the_mean_size": 0.0, "mean_absolute_difference_in_changes_between_members_as_percent_of_their_mean_size": 5.9}, "PBEsol against r²SCAN": {"on_each_member's_sign": {"agree": 2, "disagree": 0}, "on_each_pair's_order": {"agree": 1, "disagree": 0}, "mean_difference": 0.035, "mean_absolute_difference_as_percent_of_the_mean_size": 0.0, "mean_absolute_difference_in_changes_between_members_as_percent_of_their_mean_size": 5.9}}}, {"quantity": "shift from the substrate's own line, of a surface atom that the species has changed, in eV", "methods_and_checks": ["Plane-wave PAW DFT in VASP 6.6.1, as the difference of total energies with and without a core hole, corrected on a surface for the hole's periodic images. Each functional takes the same structure, which r²SCAN+rVV10 in our DFT code relaxed, mostly from a learned potential's proposal. Each element's binding energies are tied to one measured line, so the functionals' agreement on their size shows little, and it's their changes between members that test them. The runs have a frozen core, and on our test molecules r²SCAN's 2p shifts of Al, Si, P and S were on average 6 to 7% larger than all-electron PySCF's, by up to 0.6 eV, and some metals' were off by as large a share or more. A small shift whose initial- and final-state parts nearly cancel can be off by a larger one. A member with unlike atoms of an element gives the sort that its note names. Unless the quantity names an element, that atom can be of another element from one member to the next, as the one that binds comes first. Outside metals each face has its own zero, its vacuum level, so a change of binding energy between faces includes that of their potentials, and spectra wouldn't show it as it stands. Members can differ in their site and coverage, and their own records have the known errors."], "members": [{"member": "Mo", "note": "1s of surface O bonded to Al, and to Mo of the species; its sort is unchecked against measurements", "r²SCAN": 1.61, "HSE06": 1.67, "PBEsol": 1.57}, {"member": "W", "note": "1s of surface O bonded to 2 Al, and to W of the species; its sort is unchecked against measurements", "r²SCAN": 0.28, "HSE06": 0.33, "PBEsol": 0.29}], "agreement": {"margin": 0.1, "all methods": {"on_each_member's_sign": {"agree": 2, "disagree": 0}, "on_each_pair's_order": {"agree": 1, "disagree": 0}}, "HSE06 against r²SCAN": {"on_each_member's_sign": {"agree": 2, "disagree": 0}, "on_each_pair's_order": {"agree": 1, "disagree": 0}, "mean_difference": 0.055, "mean_absolute_difference_as_percent_of_the_mean_size": 5.8, "mean_absolute_difference_in_changes_between_members_as_percent_of_their_mean_size": 0.8}, "PBEsol against r²SCAN": {"on_each_member's_sign": {"agree": 2, "disagree": 0}, "on_each_pair's_order": {"agree": 1, "disagree": 0}, "mean_difference": -0.015, "mean_absolute_difference_as_percent_of_the_mean_size": 2.6, "mean_absolute_difference_in_changes_between_members_as_percent_of_their_mean_size": 3.8}}}]}